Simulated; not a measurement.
{"formula": "LiCdAs", "space_group": "F-43m", "property": "band gap's change with temperature", "method": {"name": "the non-adiabatic theory of Allen, Heine and Cardona, with r²SCAN's electrons and harmonic phonons from displaced atoms in a supercell, and a learned potential's thermal expansion", "program": "VASP 6.6.1, with our DFT code for the Born charges, the electronic permittivity and the expansion's effect on the gap; UPET 0.3.1 for the learned potentials; phonopy 4.13.0 to test the phonons; and our own scripts for the force constants, the longest polar waves, Fröhlich's estimate and the expansion", "known_error": "In our tests on tetrahedral group IV, III–V and II–VI semiconductors, 12 slopes near 300 K were typically 12% off measurement, mostly too gentle, and 15 zero-point shifts 40% off (most against the values in Miglio et al., arXiv:2011.12765), mostly too large in size, but other crystals may err far more: in LiH the method missed nearly all of the gap's measured fall from 0 to 300 K."}, "notes": ["Each shift, and each change of the cell, is from the static crystal, whose atoms are at rest. A band edge's shift is positive upward in energy. The edges' wave vectors are the ground state's, and a real or warm crystal may order its valleys otherwise. Excitons, spin–orbit coupling and the phonons' anharmonicity are left out.", "The thermal expansion is by the quasi-harmonic approximation to first order, in the learned potential PET-OMAD, on a structure that the potential relaxed and DFT didn't. Its strains are put on the cell that is given, and DFT gives their effect on the gap.", "Such potentials' expansions are typically 10 to 20% off measurement, and sometimes far more.", "The phonons were calculated in one supercell, of 48 atoms and with one wave vector for its electrons, and interpolated to a mesh of 26×26×26, with a correction for longer polar waves.", "The interpolation has the atoms' dipoles but not their quadrupoles, which overstates the piezoelectric coupling to sound, and can steepen the gap's fall by a few hundredths of a meV/K.", "Fröhlich's binding, αħω, is what the field of the polar phonons alone would give a carrier at its band edge, and is only for comparison. Its mass is the square of the mean of √m over directions and over the edge's bands, a polar phonon's energy from the edge.", "The gap at 300 K is the ground state's gap plus the shift, so it has that gap's error."], "caution": "Some of these results are doubtful; see the notes after them.", "structure": {"cell": {"a": 6.278}, "sites": [["Li", "4a", 0, 0, 0], ["Cd", "4b", 0.5, 0.5, 0.5], ["As", "4c", 0.25, 0.25, 0.25]], "relaxed_in": "r²SCAN", "starting_structure": "a calculated one from the Materials Project"}, "values": {"slope_at_300_K_meV_per_K": -0.25, "zero_point_shift_meV": -56, "shift_at_300_K_meV": -103, "change_from_0_to_300_K_meV": -47, "band_gap_at_300_K_in_r²SCAN_eV": 0.34, "by_vibrations_at_a_fixed_lattice": {"slope_at_300_K_meV_per_K": -0.05, "zero_point_shift_meV": -27, "shift_at_300_K_meV": -34}, "by_thermal_expansion": {"slope_at_300_K_meV_per_K": -0.19, "zero_point_shift_meV": -28, "shift_at_300_K_meV": -68}, "valence_edge_at_a_fixed_lattice": {"at": "Γ", "slope_at_300_K_meV_per_K": 0.0, "zero_point_shift_meV": 9, "shift_at_300_K_meV": 9}, "conduction_edge_at_a_fixed_lattice": {"at": "Γ", "slope_at_300_K_meV_per_K": -0.05, "zero_point_shift_meV": -19, "shift_at_300_K_meV": -26}, "frohlich_coupling": {"hole": 0.45, "electron": 0.15}, "frohlich_binding_meV": {"hole": 13, "electron": 4}, "frohlich_mass_m_e": {"hole": 0.37, "electron": 0.04}, "mean_electronic_permittivity": 11.6, "mean_static_permittivity": 19.2, "mean_polar_phonon_meV": 29, "mean_phonon_meV": 21, "rms_displacement_along_one_axis_pm": {"Li": {"0 K": 9.8, "300 K": 14.4}, "As": {"0 K": 4.3, "300 K": 9.6}, "Cd": {"0 K": 4.4, "300 K": 11.3}}, "volume_change_in_a_learned_potential_percent": {"0 K": 0.82, "300 K": 1.97}}, "ground_state": {"method": "r²SCAN", "program": "our DFT code", "energy_above_hull_meV_per_atom": 0, "band_gap_eV": 0.44, "magnetic_order": "none"}, "notes_on_the_results": {"notes": ["A second learned potential, PET-MAD, gives its own expansion, likewise of a structure that it relaxed, which moves the gap by −24 meV at 0 K and −57 meV at 300 K, with a slope of −0.162 meV/K.", "Halving that mesh moves the shifts at 0 and 300 K by 9 and 8 meV, and the slope by 0.00 meV/K.", "The gap is narrower than any on which the supercell's one wave vector has been tested, so that may screen the vibrations wrongly.", "In VASP's runs for the vibrations, the gap between the wave vectors of the ground state's edges is 0.42 eV before any shift.", "The remaining notes are on the crystal's structure and ground state.", "Learned potentials relaxed some other structures of this formula and put them higher, and DFT didn't calculate them, so one may still be lower.", "In r²SCAN, a gap as narrow as this crystal's is often half the real one, or less."]}, "run_times": {"this_property": ["Our DFT code, r²SCAN single point, 8 runs (3 atoms, 9×9×9 k-mesh): 4 to 5 s each on 4 vCPUs (AMD EPYC), summing to 38 s.", "Our DFT code, r²SCAN DFPT permittivity and Born charges with their ground state (3 atoms, 9×9×9 k-mesh, further k-points of its own for the field's response): 16 s on 4 vCPUs (AMD EPYC).", "The learned potential PET-OMAD, relaxation, and quasi-harmonic phonons in supercells (3-atom unit cell): 42 s on 4 vCPUs (AMD EPYC).", "Our DFT code, r²SCAN single point with band energies, 7 runs (3 atoms, 7×7×7 k-mesh, bands at 32 k-points): 4 to 5 s each on 4 vCPUs (AMD EPYC), summing to 33 s.", "The learned potential PET-MAD, relaxation, and quasi-harmonic phonons in supercells (3-atom unit cell): 46 s on 4 vCPUs (AMD EPYC)."]}}